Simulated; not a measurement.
{"formula": "LaRhIrP2", "space_group": "P4/nmm", "property": "Bader charges", "method": {"name": "r²SCAN, with Bader's analysis of the density", "program": "our DFT code", "known_error": "In our tests on over 100 crystals, our DFT code's and VASP's mean charges of an element differed by 0.01 e in the median, and by about 0.3 e at most, in perchlorates, where our DFT code's match a calculation with all the electrons."}, "notes": ["Sites are numbered by element in the order of the structure's list, and are given only where an element's atoms differ by 0.05 e or more.", "A Bader charge is not an oxidation state: in a salt it's usually smaller, and in an alloy it also counts how the atoms share the space.", "Our own script averages the atoms' charges, and gives any maximum of the density on a bond between two like atoms of a non-metal or metalloid to those atoms.", "Electrons between the atoms, as in an electride, count as an atom's unless the density has a maximum there.", "The values leave out spin–orbit coupling."], "structure": {"origin_choice": 2, "cell": {"a": 4.226, "c": 9.559}, "sites": [["La", "2c", 0.25, 0.25, 0.2569], ["Rh", "2a", 0.75, 0.25, 0], ["Ir", "2c", 0.25, 0.25, 0.6099], ["P", "2b", 0.75, 0.25, 0.5], ["P", "2c", 0.25, 0.25, 0.8627]], "relaxed_in": "r²SCAN", "starting_structure": "a calculated one from the Open Quantum Materials Database"}, "values": {"mean_charges_e": {"La": 1.61, "Rh": -0.29, "Ir": -0.66, "P": -0.33}, "charges_of_unlike_sites_e": {"P1": -0.18, "P2": -0.48}, "mean_basin_volumes_Å3": {"La": 19.2, "Rh": 17.3, "Ir": 18.5, "P": 15.2}}, "ground_state": {"method": "r²SCAN", "program": "our DFT code", "energy_above_hull_meV_per_atom": 0, "magnetic_order": "none"}, "run_times": {"this_property": ["Our DFT code, r²SCAN single point with Bader charges (10 atoms, 576 k-points): 28 s on 4 vCPUs (AMD EPYC)."]}}